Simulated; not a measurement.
{"formula": "KSb4F13", "space_group": "I4/m", "property": "Seebeck coefficient against doping and temperature", "of": {"carriers": "electrons"}, "method": {"name": "Boltzmann equation at a constant relaxation time, on r²SCAN's bands with spin–orbit coupling and without rVV10", "program": "The DFT code and BoltzTraP2 26.3.1", "known_error": "In our only tests with gaps over 1 eV in r²SCAN, on three oxides and TiCoSb, whose gaps reach 2.2 eV, it fell short of all 14 measured coefficients, typically by a third."}, "notes": ["BoltzTraP2 interpolated the bands from 84 k-points that symmetry leaves distinct, and misses further points near the edges by about 1 meV.", "Each mass is that of one parabolic band with as many electrons and the same conductivity or Seebeck coefficient.", "The values without an axis are for grains of all orientations side by side.", "While one sign of carrier conducts, the coefficient depends on how the relaxation time changes with energy, and not on its length. The second set of values has scattering in proportion to the density of states, which in doped crystals missed measurements by more, nearly always falling short, and sometimes had the wrong sign.", "The highest power factor is sought among the dopings of 10¹⁷ to 10²¹ per cm³ that give the coefficient the carriers' own sign, and leave the Fermi level within 0.5 eV of the gap.", "Doping only moves the Fermi level in the static crystal's bands, which is crude at 10²¹ per cm³. Phonon drag and polarons are left out, and whether the crystal can be so doped or so heated isn't calculated.", "The remaining notes are on the crystal's structure and ground state.", "A real form can lie above another if it is made at high pressure or temperature. DFT can also misrank two forms, as r²SCAN puts rutile above anatase, and hcp Co above bcc.", "The gap of a halide in r²SCAN+rVV10 is typically 25 to 35% too narrow, by our tests."], "caution": "The crystal's structure or ground state is in some doubt; see the notes after the results.", "values": {"net_doping_per_cm3": [1e+18, 1e+19, 1e+20, 1e+21], "seebeck_coefficient_microvolt_per_K": {"300 K": [-627, -430, -239, -80], "600 K": [-708, -510, -312, -122], "900 K": [-745, -547, -349, -154]}, "seebeck_coefficient_with_scattering_by_density_of_states_microvolt_per_K": {"300 K": [-557, -360, -174, -76], "600 K": [-666, -468, -274, -106], "900 K": [-714, -516, -319, -130]}, "seebeck_coefficient_by_axis_microvolt_per_K": {"a": {"300 K": [-598, -401, -207, -36], "600 K": [-678, -480, -284, -112], "900 K": [-744, -546, -349, -176]}, "c": {"300 K": [-650, -453, -263, -97], "600 K": [-723, -525, -327, -125], "900 K": [-746, -548, -349, -145]}}, "conductivity_over_relaxation_time_1e18_per_ohm_m_s": {"300 K": [0.015, 0.15, 1.5, 12], "600 K": [0.012, 0.12, 1.2, 10], "900 K": [0.0099, 0.099, 0.98, 8.6]}, "conductivity_over_relaxation_time_by_axis_1e18_per_ohm_m_s": {"a": {"300 K": [0.01, 0.1, 0.94, 4.8], "600 K": [0.0061, 0.061, 0.58, 4.0], "900 K": [0.0047, 0.047, 0.46, 3.8]}, "c": {"300 K": [0.025, 0.25, 2.5, 25], "600 K": [0.024, 0.24, 2.4, 22], "900 K": [0.02, 0.2, 2.0, 18]}}, "fermi_level_above_the_conduction_band_bottom_eV": {"300 K": [-0.12, -0.06, 0.0, 0.1], "600 K": [-0.31, -0.19, -0.07, 0.09], "900 K": [-0.51, -0.33, -0.15, 0.06]}, "conductivity_mass_in_electron_masses": {"300 K": [1.9, 1.9, 1.9, 2.4], "600 K": [2.3, 2.4, 2.4, 2.8], "900 K": [2.8, 2.8, 2.9, 3.3]}, "seebeck_mass_in_electron_masses": {"300 K": [2.8, 2.8, 2.9, 2.8], "600 K": [2.6, 2.6, 2.6, 2.3], "900 K": [2.3, 2.3, 2.3, 2.1]}, "highest_power_factor_over_relaxation_time_1e10_W_per_m_K2_s": {"300 K": 10, "600 K": 17, "900 K": 21}, "doping_at_that_power_factor_per_cm3": {"300 K": 4e+20, "600 K": 5e+20, "900 K": 7e+20}, "seebeck_coefficient_at_that_power_factor_microvolt_per_K": {"300 K": -148, "600 K": -178, "900 K": -186}, "gap_of_these_bands_eV": 5.11}, "structure": {"cell": {"a": 9.913, "c": 5.556}, "sites": [["K", "2a", 0, 0, 0], ["Sb", "8h", 0.2256, 0.4944, 0], ["F", "2b", 0, 0, 0.5], ["F", "8h", 0.0683, 0.6178, 0], ["F", "16i", 0.1123, 0.2041, 0.2516]], "relaxed_in": "r²SCAN+rVV10", "starting_structure": "a calculated one from the Materials Project"}, "ground_state": {"method": "r²SCAN+rVV10", "program": "dft", "energy_above_hull_meV_per_atom": 63, "magnetic_order": "none"}, "notes_on_the_results": {"notes": ["The bands have a gap of 5.11 eV, against a gap of 5.15 eV without spin–orbit coupling.", "Within 0.3 eV of their bottom, the conduction bands have minima at a point near k = (0.01, 0, 0.46) (2 valleys) and at the zone-boundary point k = (1, 0, 0) (one valley, 0.20 eV higher). Here k is in the reciprocal axes of the conventional cell. Valleys with a barrier of under 15 meV between them count as one.", "The remaining notes are on the crystal's structure and ground state.", "The crystal lies 63 meV per atom above another structure of this formula, one from the Materials Project in space group I-4."]}, "run_times": {"this_property": ["r²SCAN single point, 2 runs (18 atoms): 11 s (32 k-points) and 13 s (160 k-points) on 4 vCPUs (AMD EPYC).", "r²SCAN single point with band energies (18 atoms, 32 k-points, bands at 46 k-points): 7 s on 16 vCPUs (AMD EPYC).", "r²SCAN single point with band energies, 2 runs (18 atoms, 32 k-points): 14 s (bands at 25 k-points) and 17 s (bands at 30 k-points) on 4 vCPUs (AMD EPYC).", "r²SCAN+SOC single point with band energies, 2 runs (18 atoms, 32 k-points): 39 s (bands at 28 k-points) and 42 s (bands at 88 k-points) on 16 vCPUs (Intel Xeon).", "BoltzTraP2, band interpolation and Boltzmann transport (18 atoms, 12 bands, 84 irreducible k-points): 6 s on 4 vCPUs (Intel Xeon).", "BoltzTraP2, band interpolation and search for valleys (18 atoms, 12 bands, 84 irreducible k-points): 3 s on 4 vCPUs (Intel Xeon).", "Together these used 28 vCPU-minutes."]}}